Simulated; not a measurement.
{"formula": "Li2RhPtCd2In2", "space_group": "P-4m2", "property": "optical response and colour of a metal", "method": {"name": "r²SCAN", "program": "dft", "known_error": "In our tests on 21 metals, its reflectance near 633 nm missed the measured one by 4 percentage points in the median, but by 19 to 28 in copper, TiN and AuAl₂, and in an earlier test by 38 in VN."}, "notes": ["The spectrum is that of independent particles, without local fields or spin–orbit coupling. The free electrons' damping isn't calculated, but taken as 0.1 eV. The transitions between bands are smeared by 0.1 eV, and their lifetimes, which would smooth peaks and dips, are left out.", "A reflectance is a flat surface's at normal incidence, and the colour is that of its mirror reflection in daylight. They and ε are means over polarisations. The film is free-standing and has that mean ε, and the sunlight is AM1.5G. The sphere is far smaller than the wavelength, and a value for a range is a mean over photon energy. The dip is the lowest clear local minimum from 390 to 750 nm, and its place is only rough.", "The lowest plasmon is taken as the first energy at which ε₁ rises through zero with an ε₂ under 2, or under 5 if that zero is sharp. The strongest peak of energy loss can lie far higher. Over 8 eV ε₁ often grazes zero, so the plasmon can be many eV wide, and another zero could have counted. Its energy hasn't been tested against measurement."], "structure": {"cell": {"a": 4.555, "c": 6.548}, "sites": [["Li", "1a", 0, 0, 0], ["Li", "1c", 0.5, 0.5, 0.5], ["Rh", "1b", 0.5, 0.5, 0], ["Pt", "1d", 0, 0, 0.5], ["Cd", "2g", 0, 0.5, 0.2464], ["In", "2g", 0, 0.5, 0.7561]], "relaxed_in": "r²SCAN", "starting_structure": "a calculated one from the Open Quantum Materials Database"}, "values": {"unscreened_plasma_energy_of_free_electrons_eV": 6.95, "least_unscreened_plasma_energy_over_polarisations_eV": 6.76, "polarisation_of_plasmon_and_onset": "none, as they are those of the mean ε", "lowest_plasmon_eV": 11.65, "interband_onset_eV": null, "reflectance_percent": {"450 nm": 42, "550 nm": 49, "633 nm": 64, "650 nm": 67}, "permittivity_at_633_nm": {"ε1": -6.9, "ε2": 6.7}, "dip_in_reflectance": {"wavelength_nm": 470, "reflectance_percent": 41}, "interband_ε2": {"0.5 eV": 42, "0.75 eV": 21, "1 eV": 16, "1.25 eV": 9.2, "1.5 eV": 5.4, "2 eV": 6.2, "3 eV": 9.5, "5 eV": 5.3}, "plasmonic_quality_−ε1/ε2_at_633_nm": 1.0, "colour_CIELAB": {"L*": 77, "a*": 8, "b*": 9, "C*": 13}, "sunlight_absorbed_by_an_opaque_piece_percent": 29, "daylight_through_a_10_nm_film_percent": 47, "width_of_hyperbolic_range_eV": 0.0, "absorption_of_a_small_sphere_in_water_um2_per_um3": {"400 to 700 nm": 28, "700 to 1350 nm": 3.3}, "mean_interband_ε2_from_800_to_2500_nm": 16}, "ground_state": {"method": "r²SCAN", "program": "dft", "energy_above_hull_meV_per_atom": 2, "magnetic_order": "none"}, "notes_on_the_results": {"notes": ["The free electrons' plasma energy is 6.95 eV (7.0 across c and 6.8 along c). The mean ε₁ first rises through zero at 4.92 eV, but with an ε₂ of 5.1 that is too damped to count as a plasmon. The lowest zero that is sharp, or has little loss, is the plasmon at 11.65 eV.", "Up to 8 eV, the mean ε₂ of the transitions between bands has local peaks of 11 at 3.4 eV and 6.0 at 5.7 eV. It is already over 1 at 0.3 eV, the lowest energy that is looked at, so no onset is given. A clear window, in which it stays under 1 just above the plasmon, is looked for only where the plasmon lies under 5 eV.", "At 633 nm, by axis, ε is −7.5 + 6.0i across c and −5.6 + 8.1i along c. Depending on the polarisation, it reflects 68% across c and 57% along c, a contrast of 10 points by the unrounded values.", "Between 0.5 and 5 eV, a small sphere of it in water absorbs with its most prominent peak at 4.25 eV, where its cross-section for each volume is 86 μm² per μm³ and ε is −2.1 + 4.8i. The sphere's plasmon needs ε₁ near −3.5 and a small ε₂.", "From 5.05 eV to 5.64 eV, ε₁ is negative for one polarisation and positive for another, and that is the widest of several such stretches. But to count as hyperbolic it has to be larger in size than ε₂ in both, and no such range is 0.05 eV wide. Within that stretch it comes nearest at 5.40 eV, where ε is 0.65 + 5.6i across c and −0.64 + 5.1i along c."]}, "run_times": {"this_property": ["r²SCAN single point with independent-particle optics (8 atoms, 490 k-points, 245-point k-mesh for the optics, 107 bands, k·p interpolation between the k-points): 1.7 min on 4 vCPUs (Intel Xeon)."]}}